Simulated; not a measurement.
{"formula": "Sr2PtRhO6", "space_group": "C2/m", "property": "relaxed structure and formation energy", "method": {"name": "r²SCAN", "program": "our DFT code", "known_error": "On oxides and halides in our tests, it missed measured formation enthalpies by 0.07 eV per atom and volumes by 1% on average. Its competing phases and elements may have used any of our builds. Put on one zero, their energies agreed within 0.13 meV per atom in nine of ten, but about one magnetic run in fifty ended in another state."}, "notes": ["A learned potential took the relaxation's first steps, and DFT finished it. No distortion of lower symmetry was looked for, except any that an order of spins or orbitals brings, so the crystal may be unstable against one.", "The values with spin–orbit coupling rest on a further run, with no atom moved and the spins started along c. All the others leave it out. In our tests on six compounds, our DFT code and VASP differed by 0.01 eV per atom on average in the coupling's effect on the formation energy.", "The hull is built from a list of measured and predicted phases of these elements, in the same method. Most of those were relaxed by a learned potential and then loosely by DFT, which in a few left the potential's cell as it was.", "In our tests the cohesive energies of 22 transition metals missed by 0.4 eV per atom on average, and a compound carries its elements' errors in proportion.", "A label such as O1 counts that element's sites, in the structure's order.", "The formation energy is relative to fcc Sr (ferromagnetic in r²SCAN, unlike the real metal; the moments lower that metal by about 8 meV per Sr atom), fcc Pt, fcc Rh and O₂ molecules.", "Our list of phases has no other structure of this formula, so none was compared.", "Its gap is called direct or indirect in the zone of the magnetic cell, which is twice as large as the crystal's primitive cell and folds its bands.", "The magnetic orders were compared without spin–orbit coupling, which is strong on Rh, and can change which is lowest.", "r²SCAN can choose the wrong magnetic order, or give one to a crystal that really has none."], "caution": "Some of these results are doubtful; see the notes after them.", "structure": {"cell": {"a": 9.729, "b": 5.459, "c": 5.666, "beta": 124.87}, "sites": [["Sr", "4i", 0.2501, 0, 0.745], ["Pt", "2a", 0, 0, 0], ["Rh", "2d", 0, 0.5, 0.5], ["O", "4i", 0.2494, 0, 0.1657], ["O", "8j", 0.0504, 0.2482, 0.3058]], "relaxed_in": "r²SCAN", "before_relaxation": {"source": "a calculated one from the Alexandria database", "space_group": "C2/m", "cell": {"a": 9.827, "b": 5.566, "c": 5.767, "beta": 125.37}, "sites": [["Sr", "4i", 0.25, 0, 0.7425], ["Pt", "2a", 0, 0, 0], ["Rh", "2d", 0, 0.5, 0.5], ["O", "4i", 0.25, 0, 0.1609], ["O", "8j", 0.0542, 0.2483, 0.3077]]}}, "values": {"formation_energy_eV_per_atom": -1.736, "energy_above_hull_meV_per_atom": 51, "cohesive_energy_eV_per_atom": 4.91, "band_gap_eV": 0.23, "gap_is_direct": true, "least_direct_gap_eV": 0.23, "density_g_per_cm3": 7.66, "volume_Å3_per_atom": 12.34, "magnetic_order": "antiferromagnetic", "kind_of_order_is_decided_in_this_method": true, "net_moment_μB_per_formula_unit": 0.0, "formation_energy_with_spin_orbit_eV_per_atom": -1.75, "band_gap_with_spin_orbit_eV": 0.24, "dimensions_of_bonding": 3, "is_polar": false, "nearest_neighbours_Å": {"Rh–O": 1.99, "Pt–O": 2.03, "Sr–O": 2.39}, "neighbours": {"Sr": "11 O at 2.39 to 3.15 Å [1 more O at 3.28 Å]", "Pt": "6 O (4 at 2.03 and 2 at 2.04 Å) [PtO₆ octahedron, angles 84 to 96°]", "Rh": "6 O (4 at 1.99 and 2 at 2.06 Å) [RhO₆ octahedron]", "O1": "1 Pt at 2.04 Å, 1 Rh at 2.06 Å (Pt–O–Rh 153°) and 3 Sr (1 at 2.39 and 2 at 2.78 Å)", "O2": "1 Rh at 1.99 Å, 1 Pt at 2.03 Å (Rh–O–Pt 157°) and 4 Sr (2 at 2.50 to 2.53 and 2 at 3.08 to 3.15 Å)"}, "shortest_distances_of_other_pairs_Å": {"Sr–Pt": 3.38, "Sr–Rh": 3.38, "Sr–Sr": 3.89, "Pt–Rh": 3.93}, "lowest_mixture_of_other_formulas": [{"formula": "SrPtO3", "space_group": "Cmcm", "share_of_atoms": 0.5, "formation_energy_eV_per_atom": -1.721, "structure_is_by_analogy": true}, {"formula": "SrRhO3", "space_group": "Cmcm", "share_of_atoms": 0.5, "formation_energy_eV_per_atom": -1.853, "structure_is_by_analogy": true}], "energy_above_that_mixture_meV_per_atom": 51}, "repeats": [{"of": "relaxation and ground state", "report": ["VASP relaxed Sr₂PtRhO₆ again in r²SCAN, from our DFT code's structure but with its own starting spins, with VASP's own PAW files and energies of the elements. Our DFT code's values are in brackets.", "It has space group C2/m, with a = 9.728 Å (9.729 Å), b = 5.459 Å (5.459 Å), c = 5.667 Å (5.666 Å), β = 124.86° (124.87°), and no atom shifted by more than 0.002 Å within the cell.", "Formation energy: −1.744 eV per atom (−1.736).", "Volume: 12.35 Å³ per atom (12.34).", "Gap: 0.23 eV (0.23).", "Net moment: 0.00 μB per formula unit (0.00).", "Largest site moment: 0.50 μB (0.49).", "Magnetism: antiferromagnetic, with no net moment. Spins are parallel out to 5.46 Å, and opposed in all of the Rh–Rh pairs at 5.58 Å and in none at 5.63 Å. The moments within atomic spheres, whose radii are about 0.4 of each atom's shortest bond and so grow with it, are Rh ±0.50, O2 ±0.09 μB.", "This is the lowest state found from ten collinear starts. On the structure relaxed from parallel spins, rougher runs with fewer k-points give the states these energies in meV per Rh, by the share of Rh–Rh pairs that are opposed: this order (none at 5.47 Å, all at 5.57 Å, none at 5.62 Å and all at 5.68 Å), −8.5; none at 5.47 Å, none at 5.57 Å, all at 5.62 Å and all at 5.68 Å, −8.2; all at 5.47 Å, half at 5.57 Å, half at 5.62 Å and none at 5.68 Å, −0.4; parallel, 0. With each relaxed and with the full k-points, this state lies 10.4 meV per Rh below parallel spins. The list leaves out further states, from +1.6 up."], "run_times": {"this_calculation": ["The learned potential PET-OMat, finite-difference Hessian to precondition DFT's relaxation, 3 runs: from 8 s to 13 s (both of those: 10 atoms) on 4 vCPUs (AMD EPYC), summing to 31 s."]}}], "notes_on_the_results": {"notes": ["Through its 11 O, Sr shares faces with 4 Sr, 3 Pt and 3 Rh, edges with 2 Sr, 1 Pt and 1 Rh, and corners with 10 Sr. Through its 6 O, Pt shares faces with 6 Sr, edges with 2 Sr, and corners with 6 Rh. Through its 6 O, Rh shares faces with 6 Sr, edges with 2 Sr, and corners with 6 Pt.", "Spin–orbit coupling changes the gap by at most a third, and on average narrows the direct gaps by under a third of the least one, so the bands are taken not to be inverted by it.", "Without a U, the gap in r²SCAN of a compound with moments on an open d shell can be several times too narrow."]}, "run_times": {"relaxation_and_ground_state": ["The learned potential PET-MAD, first guess at the structure, which DFT may not use (10 atoms): 12 s on 4 vCPUs (AMD EPYC).", "Our DFT code, r²SCAN single point, 4 runs (10 atoms): from 9 s (72 k-points, spin-polarised) to 17 s (6×6×6 k-mesh, spin-polarised, light settings) on 4 vCPUs (AMD EPYC), summing to 53 s.", "Our DFT code, r²SCAN single point, 10 runs (spin-polarised): from 6 s (20 atoms, 108 k-points, light settings) to 45 s (20 atoms, 405 k-points) on 16 vCPUs, summing to 2.5 min.", "Our DFT code, r²SCAN relaxation, 2 runs (spin-polarised): 15 s (20 atoms, 81 k-points, 5 steps) and 21 s (10 atoms, 300 k-points, 7 steps) on 16 vCPUs (AMD EPYC).", "Our DFT code, r²SCAN single point with band energies, 3 runs (20 atoms, spin-polarised): from 10 s (64 k-points, bands at 14 k-points) to 55 s (405 k-points, bands at 163 k-points) on 16 vCPUs (AMD EPYC), summing to 1.8 min.", "Our DFT code, r²SCAN+SOC single point with band energies, 2 runs (20 atoms, 64 k-points): 25 s (bands at 14 k-points) and 50 s (with a search for the band edges over many further k-points) on 16 vCPUs.", "Together these used 1.7 vCPU-hours."]}}